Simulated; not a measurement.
{"formula": "SiC", "space_group": "R3m", "property": "spontaneous polarisation and its reversal", "method": {"name": "r²SCAN, with a search for a non-polar structure from which the Berry phase could be followed, at 0 K", "program": "The DFT code, with our own scripts for that search", "known_error": "In our tests on eight crystals a second program repeated the reference's energy within about 4 meV per atom, but those references all had sound paths to their crystals, and lay less than 200 meV per atom above them."}, "notes": ["The reference was relaxed with its symmetry held, and is given with its own axes, origin and order of sites.", "The search went on to far references, which take a large shear, or a shift of over 1.2 Å for some atom or 0.56 Å as a root mean square.", "Of three far references that were found, DFT was given only the two that a learned potential, PET-OMat, chose after relaxing each itself. No value here is the potential's.", "References were sought only in the crystal's primitive cell. An antipolar order that needs a larger cell wasn't tried, and could lie far lower, even below the crystal.", "The remaining notes are on the crystal's structure and ground state.", "The gap in r²SCAN is typically 20 to 30% too narrow, by our tests."], "caution": "Some of these results are doubtful; see the notes after them.", "values": {"spontaneous_polarisation_μC_per_cm2": null, "switching_barrier_upper_bound_meV_per_atom": null, "polar_well_depth_upper_bound_meV_per_atom": null, "ideal_switching_field_upper_bound_MV_per_cm": null, "reference_energy_above_the_crystal_meV_per_atom": 462, "reference_structure": {"space_group": "P-3m1", "cell": {"a": 3.148, "c": 5.328}, "sites": [["Si", "2d", "1/3", "2/3", 0.1895], ["C", "2d", "1/3", "2/3", 0.7852]]}}, "structure": {"cell": {"a": 3.079, "c": 60.41}, "sites": [["Si", "3a", 0, 0, 0], ["Si", "3a", 0, 0, 0.0834], ["Si", "3a", 0, 0, 0.2083], ["Si", "3a", 0, 0, 0.2917], ["Si", "3a", 0, 0, 0.4584], ["Si", "3a", 0, 0, 0.5833], ["Si", "3a", 0, 0, 0.7084], ["Si", "3a", 0, 0, 0.8333], ["C", "3a", 0, 0, 0.0312], ["C", "3a", 0, 0, 0.1146], ["C", "3a", 0, 0, 0.2395], ["C", "3a", 0, 0, 0.3229], ["C", "3a", 0, 0, 0.4896], ["C", "3a", 0, 0, 0.6147], ["C", "3a", 0, 0, 0.7397], ["C", "3a", 0, 0, 0.8646]], "relaxed_in": "r²SCAN", "starting_structure": "a measured one from the Crystallography Open Database"}, "ground_state": {"method": "r²SCAN", "program": "dft", "energy_above_hull_meV_per_atom": 0, "magnetic_order": "none"}, "notes_on_the_results": {"notes": ["No polarisation or barrier is given. The reference is a non-polar structure halfway to the reversed crystal, but on the way to it the gap closes, or falls under 0.15 eV, in r²SCAN (whose gaps are usually too narrow). Each atom is taken straight to a nearby place of its kind in the reversed copy, so routes on which a group turns far, and most on which layers slide, aren't tried.", "The reference lies so high that it says little of how firmly the crystal is polar, and no depth is given for the polar well.", "A far one, in space group Cmcm, lies 863 meV per atom above the crystal. It gives no polarisation, since on the way to it the gap closes, or falls under 0.15 eV, in r²SCAN (whose gaps are usually too narrow).", "A far one, in space group P-1, lies 878 meV per atom above the crystal. It gives no polarisation, since it has no gap, or one under 0.15 eV, in r²SCAN (whose gaps are usually too narrow).", "The remaining notes are on the crystal's structure and ground state.", "One structure of this formula that might lie lower, SiC (a second form in space group R3m, with 98 atoms in its primitive cell), went uncalculated, so the energy above the hull may be too low."]}, "run_times": {"this_property": ["r²SCAN relaxation, 12 runs (16 atoms): from 6 s (49 k-points, 6 steps) to 20 s (480 k-points, 3 steps) on 16 vCPUs, summing to 2.5 min.", "r²SCAN single point (4 atoms, 972 k-points): 4 s on 4 vCPUs (AMD EPYC).", "r²SCAN single point with band energies, 3 runs: from 6 s (4 atoms, 243 k-points, bands at 78 k-points) to 14 s (16 atoms, 120 k-points, bands at 21 k-points) on 4 vCPUs (AMD EPYC), summing to 27 s.", "r²SCAN single point with band energies (16 atoms, 120 k-points, bands at 189 k-points): 10 s on 16 vCPUs (AMD EPYC).", "r²SCAN single point with Berry-phase polarisation, 10 runs (16 atoms, 8×8×8 k-mesh): 22 to 61 s each on 16 vCPUs, summing to 7.7 min.", "r²SCAN single point with Berry-phase polarisation, stopped by an error, 4 runs (16 atoms, 8×8×8 k-mesh): 30 to 48 s each on 16 vCPUs (AMD EPYC), summing to 2.6 min.", "The learned potential PET-OMat, screening of polarisation-switching paths (16 atoms, 3 paths): 33 s on 4 vCPUs (AMD EPYC).", "Together these used 3.6 vCPU-hours."]}}